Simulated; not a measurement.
{"formula": "LaHPo", "space_group": "P-6m2", "property": "point defect", "of": {"defect": "interstitial Li"}, "method": {"name": "HSE06 supercell at one k-point, with the atoms held where r²SCAN left them after a search in PBEsol, and corrected for its size", "program": "VASP 6.6.1, with our DFT code for the band gap and the permittivities, and pydefect 0.10.1 for the correction", "known_error": "This sort of defect wasn't checked systematically, but donors' levels deeper than 0.1 eV were 0.3 eV from measured ones on average, and anion vacancies' 0.5 eV."}, "notes": ["Charges from +1 to −1 were calculated, in a supercell of 48 atoms whose images lie 11.4 Å apart. There, at one mean-value k-point, away from Γ, VASP relaxed six defect structures with PBEsol, and then, with r²SCAN, the best at each charge that the defect held. A relaxation stops, often at its first step in the second functional, once it is predicted to gain under 4 meV more in the first or 8 meV in the second, and that gain is counted. One that runs out of steps may have up to 50 meV left. The size correction (after Kumagai and Oba) uses a static permittivity of 14.4 to 16.9 by axis.", "Only its likeliest places were calculated, so a lower one may have been missed. Only the nearest neighbours are listed, so longer bonds may be left out.", "A shallow level's depth isn't the hybrid's own, since the model takes its mass and permittivity from the study in r²SCAN.", "The remaining notes are on the crystal's structure and ground state.", "Nearly all the compounds of Po from which the hull is built are copies of like elements' compounds, so a missing competing phase is likelier than usual.", "Without spin–orbit coupling, the gap in r²SCAN of a compound of Pb, Bi or Po can be far wider than the real one, as it is in PbTe and Bi₂Te₃.", "With spin–orbit coupling a gap in r²SCAN is usually too narrow, so it needn't be nearer the real one than the gap without."], "caution": "Some of these results are doubtful; see the notes after them.", "structure": {"cell": {"a": 4.294, "c": 4.568}, "sites": [["La", "1a", 0, 0, 0], ["H", "1c", "1/3", "2/3", 0], ["Po", "1f", "2/3", "1/3", 0.5]], "relaxed_in": "r²SCAN", "starting_structure": "a guess, made by putting other elements into another crystal's structure, with its cell estimated from like compounds, by learned potentials and a fit to DFT's volumes"}, "values": {"host_band_gap_eV": 2.23, "stable_charges": [1, 0], "transition_levels": [{"charges": "+1/0", "above_valence_band_eV": 2.22, "below_conduction_band_eV": 0.02, "kind": "shallow donor"}]}, "ground_state": {"method": "r²SCAN", "program": "our DFT code", "energy_above_hull_meV_per_atom": 0, "magnetic_order": "none"}, "notes_on_the_results": {"notes": ["VASP then ran HSE06 on two of the defect's structures and on the perfect cell, with the atoms held. Those are the states that were stable in r²SCAN or might become so, and the hybrid hasn't tested any other charge. The valence-band top is the perfect cell's highest level, moved by r²SCAN's step from its k-point to the true top, and the gap of 2.2 eV is HSE06's by our DFT code. These values leave out spin–orbit coupling, which narrows the ground state's gap by 0.59 eV.", "As the Fermi level rises through the gap, the defect's charge goes from +1 to 0. (+1/0) is shallow: no deeper state of its electron was found, and a hydrogen-like model with a calculated band mass of 0.3 free-electron masses binds it by roughly 0.018 eV. No negative state was found to be stable in the gap.", "Counting from the valence-band top, the study from r²SCAN's energies, in the same gap, has (+1/0) shallow, about 0.018 eV from the conduction-band bottom by a hydrogen-like model.", "At a charge of +1, it has 2 H at 2.03 to 2.07 Å and 3 Po at 2.62 Å.", "In HSE06 some of the charge is in a band at a charge of 0, so that state is left out.", "Much of the conduction-band bottom lies on La, whose 4f levels r²SCAN misplaces, so the defect's levels are less sure than usual.", "These further numbers aren't settled. A state at a charge of 0 isn't counted, since some of the charge is in a band. If it is counted, then by HSE06's own states, at +1 and 0, (+1/0) lies 0.27 eV inside the conduction band. The energy of so spread an electron depends on the cell. At its one k-point, the perfect crystal's lowest empty level lies 0.58 eV above the conduction-band bottom, and the electron gains up to 0.11 eV by exchange with itself."]}, "run_times": {"this_property": ["Our DFT code, r²SCAN single point (3 atoms, 135 k-points): 2 s on 4 vCPUs (Intel Xeon).", "Our DFT code, HSE06 single point with band energies (3 atoms, 135 k-points, bands at 4 k-points): 14 s on 16 vCPUs (AMD EPYC).", "Our DFT code, r²SCAN single point with band energies (3 atoms, 7×7×7 k-mesh, bands at 4 k-points): 3 s on 4 vCPUs (AMD EPYC).", "Our DFT code, r²SCAN DFPT Γ-point phonons, permittivity and Born charges with their ground state (3 atoms, 294 k-points, 384-point k-mesh for the field's response in a reduced basis, 1,440-point k-mesh for the sum of the electric susceptibility): 73 s on 4 vCPUs (AMD EPYC).", "pydefect, finite-size charge corrections, 7 runs: 2 to 3 s each on 4 vCPUs (AMD EPYC), summing to 18 s.", "Its runs, timed or not, include those on the perfect crystal, and the semilocal search for the defect's structures."]}}